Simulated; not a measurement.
{"series": "Guests making the same hops into vacancies of amorphous W₂N: hop 4, between sites of W", "what_changes": "the guest", "about": "These values are gathered from the members' own records, and the series may have further members that aren't given here. A pair of members is compared in the methods that have both. The methods disagree on it if two put it in opposite orders, each by more than any stated margin, and it's otherwise too close to tell if one is within that margin. Signs are counted likewise. A percentage is null where the mean size is within the margin. Agreement between methods doesn't show that they're right.", "quantities": [{"quantity": "the energy of putting the guest on that site, against both elements, in eV", "methods_and_checks": ["Plane-wave PAW DFT, on paths that a learned potential proposed, in cells of 100 to 120 atoms that learned potentials quenched. The other methods are single points on them, and PBEsol's and RPBE's are scaled to their own volumes. This sort of host hasn't been checked. In metallic glasses, changes between guests in the main method's mean activation over the host's own atom missed those in measured activation energies of diffusion by 105% of their size. Sites differ, and one guest's barriers in one host scatter by a median 60% of their mean."], "members": [{"member": "Li", "r²SCAN": 0.67, "PBEsol": 0.87, "RPBE": 0.68}, {"member": "Be", "r²SCAN": -0.05, "PBEsol": 0.16, "RPBE": 0.01}, {"member": "B", "r²SCAN": 0.72, "PBEsol": 0.79, "RPBE": 0.74}, {"member": "Na", "r²SCAN": 2.53, "PBEsol": 2.79, "RPBE": 2.67}, {"member": "Mg", "r²SCAN": 0.56, "PBEsol": 0.71, "RPBE": 0.64}, {"member": "Al", "r²SCAN": -0.81, "PBEsol": -0.6, "RPBE": -0.67}, {"member": "Si", "r²SCAN": -0.82, "PBEsol": -0.84, "RPBE": -0.7}, {"member": "P", "r²SCAN": -0.59, "PBEsol": -0.7, "RPBE": -0.45}, {"member": "K", "r²SCAN": 4.9, "PBEsol": 4.83, "RPBE": 5.03}, {"member": "Ti", "r²SCAN": -0.68, "PBEsol": -0.61, "RPBE": -0.58}, {"member": "V", "r²SCAN": -0.35, "PBEsol": -0.23, "RPBE": -0.28}, {"member": "Cr"}, {"member": "Mn"}, {"member": "Fe"}, {"member": "Co"}, {"member": "Ni"}, {"member": "Cu", "r²SCAN": 0.21, "PBEsol": 0.36, "RPBE": 0.26}, {"member": "Zn", "r²SCAN": -0.04, "PBEsol": 0.13, "RPBE": 0.12}, {"member": "Ga", "r²SCAN": -0.48, "PBEsol": -0.36, "RPBE": -0.28}, {"member": "Ge", "r²SCAN": -0.13, "PBEsol": -0.2, "RPBE": 0.02}, {"member": "Y", "r²SCAN": 1.22, "PBEsol": 1.12, "RPBE": 1.19}, {"member": "Zr", "r²SCAN": -0.11, "PBEsol": -0.14, "RPBE": -0.08}, {"member": "Nb", "r²SCAN": -0.32, "PBEsol": -0.28, "RPBE": -0.28}, {"member": "Mo", "r²SCAN": -0.11, "PBEsol": -0.08, "RPBE": -0.09}, {"member": "Ru", "r²SCAN": -0.38, "PBEsol": -0.24, "RPBE": -0.32}, {"member": "Rh", "r²SCAN": -0.67, "PBEsol": -0.55, "RPBE": -0.6}, {"member": "Pd", "r²SCAN": -0.3, "PBEsol": -0.28, "RPBE": -0.26}, {"member": "Ag", "r²SCAN": 1.02, "PBEsol": 0.95, "RPBE": 1.06}, {"member": "In", "r²SCAN": 0.55, "PBEsol": 0.64, "RPBE": 0.86}, {"member": "Sn", "r²SCAN": 0.34, "PBEsol": 0.37, "RPBE": 0.57}, {"member": "Sb", "r²SCAN": 0.62, "PBEsol": 0.49, "RPBE": 0.77}, {"member": "La", "r²SCAN": 1.39, "PBEsol": 1.34, "RPBE": 1.37}, {"member": "Hf", "r²SCAN": -0.28, "PBEsol": -0.26, "RPBE": -0.19}, {"member": "Ta", "r²SCAN": -0.42, "PBEsol": -0.37, "RPBE": -0.36}, {"member": "Re", "r²SCAN": -0.32, "PBEsol": -0.19, "RPBE": -0.22}, {"member": "Ir", "r²SCAN": -0.96, "PBEsol": -0.78}, {"member": "Pt", "r²SCAN": -1.05, "PBEsol": -0.91, "RPBE": -0.92}, {"member": "Au", "r²SCAN": 0.16, "PBEsol": 0.14, "RPBE": 0.25}, {"member": "Bi", "r²SCAN": 2.04, "PBEsol": 1.84, "RPBE": 2.1}]}, {"quantity": "the guest's binding to the vacancy, positive where they attract, in eV", "methods_and_checks": ["Plane-wave PAW DFT, on paths that a learned potential proposed, in cells of 100 to 120 atoms that learned potentials quenched. The other methods are single points on them, and PBEsol's and RPBE's are scaled to their own volumes. This sort of host hasn't been checked. In metallic glasses, changes between guests in the main method's mean activation over the host's own atom missed those in measured activation energies of diffusion by 105% of their size. Sites differ, and one guest's barriers in one host scatter by a median 60% of their mean."], "members": [{"member": "Li", "note": "The guest's places with and without the vacancy are 1.0 Å apart, so the difference between two sites might count as binding."}, {"member": "Be", "note": "The guest's places with and without the vacancy are 1.3 Å apart, so the difference between two sites might count as binding."}, {"member": "B", "note": "The guest's places with and without the vacancy are 1.5 Å apart, so the difference between two sites might count as binding."}, {"member": "Na", "note": "The guest's places with and without the vacancy are 2.5 Å apart, so the difference between two sites would count as binding."}, {"member": "Mg", "note": "The guest's places with and without the vacancy are 1.0 Å apart, so the difference between two sites might count as binding."}, {"member": "Al", "note": "The guest's places with and without the vacancy are 1.0 Å apart, so the difference between two sites might count as binding."}, {"member": "Si", "note": "The guest's places with and without the vacancy are 1.0 Å apart, so the difference between two sites might count as binding."}, {"member": "P", "note": "The guest's places with and without the vacancy are 1.1 Å apart, so the difference between two sites might count as binding."}, {"member": "K", "note": "The guest's places with and without the vacancy are 1.9 Å apart, so the difference between two sites would count as binding."}, {"member": "Ti", "note": "Beside the vacancy the guest led to an arrangement that is lower for the host's own atom too, and that gain would count as binding."}, {"member": "V", "r²SCAN": -0.09, "PBEsol": -0.07, "RPBE": -0.13}, {"member": "Cr"}, {"member": "Mn"}, {"member": "Fe"}, {"member": "Co"}, {"member": "Ni"}, {"member": "Cu", "note": "The guest's places with and without the vacancy are 1.2 Å apart, so the difference between two sites might count as binding."}, {"member": "Zn", "r²SCAN": -0.08, "PBEsol": -0.03, "RPBE": -0.04}, {"member": "Ga", "r²SCAN": 0.34, "PBEsol": 0.35, "RPBE": 0.35}, {"member": "Ge", "note": "The guest's places with and without the vacancy are 1.1 Å apart, so the difference between two sites might count as binding."}, {"member": "Y", "note": "The guest's places with and without the vacancy are 1.5 Å apart, so the difference between two sites might count as binding."}, {"member": "Zr", "note": "Beside the vacancy the guest led to an arrangement that is lower for the host's own atom too, and that gain would count as binding."}, {"member": "Nb", "note": "Beside the vacancy the guest led to an arrangement that is lower for the host's own atom too, and that gain would count as binding."}, {"member": "Mo", "r²SCAN": -0.02, "PBEsol": -0.02, "RPBE": -0.01}, {"member": "Ru", "r²SCAN": 0.13, "PBEsol": 0.1, "RPBE": 0.12}, {"member": "Rh", "note": "The guest's places with and without the vacancy are 1.1 Å apart, so the difference between two sites might count as binding."}, {"member": "Pd", "r²SCAN": -0.21, "PBEsol": -0.15, "RPBE": -0.1}, {"member": "Ag", "note": "The guest's places with and without the vacancy are 1.3 Å apart, so the difference between two sites might count as binding."}, {"member": "In", "r²SCAN": 0.27, "PBEsol": 0.36, "RPBE": 0.34}, {"member": "Sn", "note": "The guest's places with and without the vacancy are 1.0 Å apart, so the difference between two sites might count as binding."}, {"member": "Sb", "note": "The guest's places with and without the vacancy are 1.0 Å apart, so the difference between two sites might count as binding."}, {"member": "La", "note": "The guest's places with and without the vacancy are 2.0 Å apart, so the difference between two sites would count as binding."}, {"member": "Hf", "note": "Beside the vacancy the guest led to an arrangement that is lower for the host's own atom too, and that gain would count as binding."}, {"member": "Ta", "note": "Beside the vacancy the guest led to an arrangement that is lower for the host's own atom too, and that gain would count as binding."}, {"member": "Re", "r²SCAN": 0.14, "PBEsol": 0.1, "RPBE": 0.13}, {"member": "Ir", "note": "Its record lists a doubt.", "r²SCAN": 0.14, "PBEsol": 0.12, "RPBE": 0.18}, {"member": "Pt", "note": "The guest's places with and without the vacancy are 1.2 Å apart, so the difference between two sites might count as binding."}, {"member": "Au", "r²SCAN": -0.11, "PBEsol": -0.12, "RPBE": 0.03}, {"member": "Bi", "note": "The guest's places with and without the vacancy are 1.1 Å apart, so the difference between two sites might count as binding."}]}, {"quantity": "the hop's barrier, in eV", "methods_and_checks": ["Plane-wave PAW DFT, on paths that a learned potential proposed, in cells of 100 to 120 atoms that learned potentials quenched. The other methods are single points on them, and PBEsol's and RPBE's are scaled to their own volumes. This sort of host hasn't been checked. In metallic glasses, changes between guests in the main method's mean activation over the host's own atom missed those in measured activation energies of diffusion by 105% of their size. Sites differ, and one guest's barriers in one host scatter by a median 60% of their mean."], "members": [{"member": "Li", "note": "The guest hardly rests at its start, as its path rises by under 0.05 eV, on the band or in the single points."}, {"member": "Be", "note": "Its record lists a doubt.", "r²SCAN": 0.41, "PBEsol": 0.22, "RPBE": 0.3}, {"member": "B", "note": "Its record lists a doubt.", "r²SCAN": 1.1, "PBEsol": 0.92, "RPBE": 0.93}, {"member": "Na", "note": "From both sites the guest relaxed to within 1 Å of one place, so it makes no hop between them."}, {"member": "Mg", "note": "The guest hardly rests at its start, as its path rises by under 0.05 eV, on the band or in the single points."}, {"member": "Al", "note": "Its record lists a doubt.", "r²SCAN": 0.49, "PBEsol": 0.38, "RPBE": 0.51}, {"member": "Si", "note": "From both sites the guest relaxed to within 1 Å of one place, so it makes no hop between them."}, {"member": "P", "note": "From both sites the guest relaxed to within 1 Å of one place, so it makes no hop between them."}, {"member": "K", "note": "From both sites the guest relaxed to within 1 Å of one place, so it makes no hop between them."}, {"member": "Ti", "note": "Its record lists a doubt.", "r²SCAN": 0.31, "PBEsol": 0.35, "RPBE": 0.39}, {"member": "V", "r²SCAN": 0.5, "PBEsol": 0.39}, {"member": "Cr"}, {"member": "Mn"}, {"member": "Fe"}, {"member": "Co"}, {"member": "Ni"}, {"member": "Cu", "note": "The guest hardly rests at its start, as its path rises by under 0.05 eV, on the band or in the single points."}, {"member": "Zn", "note": "From both sites the guest relaxed to within 1 Å of one place, so it makes no hop between them."}, {"member": "Ga", "note": "From both sites the guest relaxed to within 1 Å of one place, so it makes no hop between them."}, {"member": "Ge", "note": "From both sites the guest relaxed to within 1 Å of one place, so it makes no hop between them."}, {"member": "Y", "note": "From both sites the guest relaxed to within 1 Å of one place, so it makes no hop between them."}, {"member": "Zr", "note": "Its record lists a doubt.", "r²SCAN": 0.27, "PBEsol": 0.48, "RPBE": 0.34}, {"member": "Nb", "r²SCAN": 0.86, "PBEsol": 0.86, "RPBE": 0.86}, {"member": "Mo", "r²SCAN": 0.82, "PBEsol": 0.7, "RPBE": 0.81}, {"member": "Ru", "r²SCAN": 1.47, "PBEsol": 1.23, "RPBE": 1.47}, {"member": "Rh", "r²SCAN": 1.33, "PBEsol": 1.34, "RPBE": 1.36}, {"member": "Pd", "r²SCAN": 0.95, "PBEsol": 0.96, "RPBE": 1.06}, {"member": "Ag", "note": "Its record lists a doubt.", "r²SCAN": 0.52, "PBEsol": 0.63}, {"member": "In", "note": "From both sites the guest relaxed to within 1 Å of one place, so it makes no hop between them."}, {"member": "Sn", "note": "From both sites the guest relaxed to within 1 Å of one place, so it makes no hop between them."}, {"member": "Sb", "note": "From both sites the guest relaxed to within 1 Å of one place, so it makes no hop between them."}, {"member": "La", "note": "From both sites the guest relaxed to within 1 Å of one place, so it makes no hop between them."}, {"member": "Hf", "note": "Its record lists a doubt.", "r²SCAN": 0.47, "PBEsol": 0.59, "RPBE": 0.47}, {"member": "Ta", "note": "Its record lists a doubt.", "r²SCAN": 0.91, "PBEsol": 0.92, "RPBE": 0.91}, {"member": "W", "r²SCAN": 0.93, "PBEsol": 0.78, "RPBE": 0.89}, {"member": "Re", "r²SCAN": 1.4, "PBEsol": 1.12, "RPBE": 1.34}, {"member": "Ir", "note": "Its record lists a doubt.", "r²SCAN": 1.52, "PBEsol": 1.4, "RPBE": 1.56}, {"member": "Pt", "note": "Its record lists a doubt.", "r²SCAN": 1.23, "PBEsol": 1.18, "RPBE": 1.09}, {"member": "Au", "note": "From both sites the guest relaxed to within 1 Å of one place, so it makes no hop between them."}, {"member": "Bi", "note": "From both sites the guest relaxed to within 1 Å of one place, so it makes no hop between them."}]}, {"quantity": "the energy of forming the vacancy beside the guest and making the hop, over that for the host's own atom, in eV", "methods_and_checks": ["Plane-wave PAW DFT, on paths that a learned potential proposed, in cells of 100 to 120 atoms that learned potentials quenched. The other methods are single points on them, and PBEsol's and RPBE's are scaled to their own volumes. This sort of host hasn't been checked. In metallic glasses, changes between guests in the main method's mean activation over the host's own atom missed those in measured activation energies of diffusion by 105% of their size. Sites differ, and one guest's barriers in one host scatter by a median 60% of their mean."], "members": [{"member": "Li", "note": "The guest hardly rests at its start, as its path rises by under 0.05 eV, on the band or in the single points."}, {"member": "Be", "note": "The guest's places with and without the vacancy are 1.3 Å apart, so the difference between two sites might count as binding."}, {"member": "B", "note": "The guest's places with and without the vacancy are 1.5 Å apart, so the difference between two sites might count as binding."}, {"member": "Na", "note": "From both sites the guest relaxed to within 1 Å of one place, so it makes no hop between them."}, {"member": "Mg", "note": "The guest hardly rests at its start, as its path rises by under 0.05 eV, on the band or in the single points."}, {"member": "Al", "note": "The guest's places with and without the vacancy are 1.0 Å apart, so the difference between two sites might count as binding."}, {"member": "Si", "note": "From both sites the guest relaxed to within 1 Å of one place, so it makes no hop between them."}, {"member": "P", "note": "From both sites the guest relaxed to within 1 Å of one place, so it makes no hop between them."}, {"member": "K", "note": "From both sites the guest relaxed to within 1 Å of one place, so it makes no hop between them."}, {"member": "Ti", "note": "Beside the vacancy the guest led to an arrangement that is lower for the host's own atom too, and that gain would count as binding."}, {"member": "V", "r²SCAN": -0.34, "PBEsol": -0.32, "RPBE": -0.31}, {"member": "Cr"}, {"member": "Mn"}, {"member": "Fe"}, {"member": "Co"}, {"member": "Ni"}, {"member": "Cu", "note": "The guest hardly rests at its start, as its path rises by under 0.05 eV, on the band or in the single points."}, {"member": "Zn", "note": "From both sites the guest relaxed to within 1 Å of one place, so it makes no hop between them."}, {"member": "Ga", "note": "From both sites the guest relaxed to within 1 Å of one place, so it makes no hop between them."}, {"member": "Ge", "note": "From both sites the guest relaxed to within 1 Å of one place, so it makes no hop between them."}, {"member": "Y", "note": "From both sites the guest relaxed to within 1 Å of one place, so it makes no hop between them."}, {"member": "Zr", "note": "Beside the vacancy the guest led to an arrangement that is lower for the host's own atom too, and that gain would count as binding."}, {"member": "Nb", "note": "Beside the vacancy the guest led to an arrangement that is lower for the host's own atom too, and that gain would count as binding."}, {"member": "Mo", "r²SCAN": -0.09, "PBEsol": -0.06, "RPBE": -0.07}, {"member": "Ru", "r²SCAN": 0.42, "PBEsol": 0.35, "RPBE": 0.46}, {"member": "Rh", "note": "The guest's places with and without the vacancy are 1.1 Å apart, so the difference between two sites might count as binding."}, {"member": "Pd", "r²SCAN": 0.23, "PBEsol": 0.33, "RPBE": 0.27}, {"member": "Ag", "note": "The guest's places with and without the vacancy are 1.3 Å apart, so the difference between two sites might count as binding."}, {"member": "In", "note": "From both sites the guest relaxed to within 1 Å of one place, so it makes no hop between them."}, {"member": "Sn", "note": "From both sites the guest relaxed to within 1 Å of one place, so it makes no hop between them."}, {"member": "Sb", "note": "From both sites the guest relaxed to within 1 Å of one place, so it makes no hop between them."}, {"member": "La", "note": "From both sites the guest relaxed to within 1 Å of one place, so it makes no hop between them."}, {"member": "Hf", "note": "Beside the vacancy the guest led to an arrangement that is lower for the host's own atom too, and that gain would count as binding."}, {"member": "Ta", "note": "Beside the vacancy the guest led to an arrangement that is lower for the host's own atom too, and that gain would count as binding."}, {"member": "Re", "r²SCAN": 0.33, "PBEsol": 0.24, "RPBE": 0.32}, {"member": "Ir", "note": "Its record lists a doubt.", "r²SCAN": 0.45, "PBEsol": 0.5, "RPBE": 0.48}, {"member": "Pt", "note": "The guest's places with and without the vacancy are 1.2 Å apart, so the difference between two sites might count as binding."}, {"member": "Au", "note": "From both sites the guest relaxed to within 1 Å of one place, so it makes no hop between them."}, {"member": "Bi", "note": "From both sites the guest relaxed to within 1 Å of one place, so it makes no hop between them."}]}]}